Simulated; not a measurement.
{"film": "amorphous InGaZnO₄", "defect": "one added H", "series": "Added H atoms in amorphous InGaZnO₄, from site to site", "method": "Plane-wave PAW DFT in our DFT code, at the one k-point (¼, ¼, ¼) and at the film's own fixed lattice. r²SCAN found the structures, with the middle of a smooth cutoff at 330 eV in the searches and then at 540 eV. HSE06, DD-PBE0 and HISS are single points at those structures, at 510 eV. DD-PBE0 has 1/ε∞ = 0.276 of exact exchange, by the film's calculated ε∞, and HISS is a double range-separated hybrid. An even number of electrons was relaxed without spin, and then tested for a lower magnetic state in r²SCAN, but in the hybrids only at saddles with a narrow gap. \"HSE06, relaxed\" is no single point, but has each structure converged again in HSE06. At each charge DFT relaxed starting structures about the site, and for a full shell that stayed there a learned potential proposed more. The lowest form at the site was taken, which needn't be the lowest in the cell. Where hops were searched, it then settled, step by step, into any lower minimum that it reaches with its electrons kept, either over less than 0.2 eV or, if that minimum is no hop away, by a way no higher than its lowest hop. Values are for the settled form unless they say otherwise. H was searched throughout one sphere, of radius 3.5 Å about an O, so its forms lie at different places. At +1 it's a hydroxyl. At −1 it was searched as H⁻ on metal, and separately as a hydroxyl beside two electrons that metals trap within 4.2 Å of the H, and a level takes the lower of those in each method unless it says otherwise. That second search mostly began by drawing two metals together as the O between them made way. It had no learned potential, hops or settling, so how fast its form arises is unknown, and charge 0 wasn't started from it. A formation energy has the Fermi level at the conduction edge, counts O from ½O₂ and H from ½H₂ at rest, and has Kumagai and Oba's correction for a charge's images. A level (q/q′) is the Fermi level at which those charges tie. Levels are counted from the same method's conduction edge in the perfect cell, with its atoms at rest, so a negative one is in the gap and a positive one in the band. That edge is at Γ, from a 2×2×2 mesh. Electrons that spread over more than a quarter of the atoms are the band's, and give no value. Atoms' shares and charges, lengths and harmonic wavenumbers are r²SCAN's. A free energy adds the ideal gas and three modes for each atom that comes or goes, and no other change in the film's vibrations or edges. To see whether the glass itself had relaxed, each full shell's form was undone, with any missing O put back in the best of up to 25 holes. A form one hop away wasn't, and may include such a gain. It's the end of one of the lowest few hops, and others may end lower. In, Ga and Zn count as bonded to O within 2.65, 2.35 and 2.5 Å, and to H within 2.45, 2.2 and 2.25. A bond to O is broken or made if it passes that by 0.15 Å on both sides. Coordinates are in Å from the O, the vacant site, the H or the middle of two H.", "film's_making": "The film is modelled by 8 cubic, periodic and stoichiometric cells of 168 atoms, with no surface and no hydrogen of their own. A learned potential cooled each from a melt, at 10 K/ps from 1,900 to 700 K, at no pressure. r²SCAN relaxed the cells to zero pressure, though a cube keeps a shear stress of about 1 GPa, and aged them: it put a vacancy (neutral, and +2) or a proton at each O, or a hydride beside each metal atom, relaxed, undid that and relaxed again, and kept any form that was over 0.04 eV lower with no O–O or metal–metal bond. A wider search can still find lower ones. A sputtered or ALD film isn't made so, and its structure may differ.", "known_errors": "At 34 sites r²SCAN's search was repeated with twice the effort and another seed. Of their 60 forms, 49 kept their energy within 0.05 eV. Seven came out lower, by up to 0.4 eV (about 30% of r²SCAN's gap), and four higher, by up to 0.75. Forms in five compositions were relaxed again in cells eight times as large, in r²SCAN at the lower cutoff and with no new search. Some bare vacancies then gave their electrons to the band, and fell by 0.4 to 1.5 eV (30% of r²SCAN's gap or more), so the small cell can hold forms that a film wouldn't. They were all three neutral ones whose filled level lay within 0.3 eV of the conduction edge, three of 13 from there to 0.7, and seven of nine at +1 within 0.6, but none of 13 deeper forms. With electrons kept at the defect, 39 levels moved by 0.05 eV (root mean square; 4% of that gap), and 81 formation energies by 0.06, but 20 others, in which more than five atoms move over 0.5 Å, by 0.18 (15%). At the same structures, 16 r²SCAN levels differed in VASP by 0.04 eV, and 40 formation energies by 0.07 (root mean squares; 3 and 5% of the gap). From each method's conduction edge, 29 levels lay on average 0.57 eV higher in r²SCAN than in the RPA with G₀W₀'s edge, and 0.40 higher in HSE06 (19 and 14% of G₀W₀'s gap). DD-PBE0's and HISS's differed from the RPA's by 2 and 5% of it (root mean squares), though their gaps are 17% wider. Those tests were made before the hydroxyl was searched at −1. With about twice the starts its energy stayed within 0.05 eV at 17 of 24 sites, fell at six, by up to 0.3 eV (about 25% of r²SCAN's gap), and rose at one, by 0.4. A site then also starts from the whole cell's other minima, which lowered about one in eight, by a median of 0.3 eV and up to 1.2. Others may be missed by as much. In cells eight times as large, 20 forms with two electrons trapped beside one H were relaxed again too. Five of the nine whose filled level lay over r²SCAN's conduction edge or within 0.3 eV of it gave them to the band, but none of 11 deeper ones. With their electrons kept, their levels moved by 0.05 eV (root mean square; 3% of r²SCAN's gap). With the hydroxyl, 13 r²SCAN levels differed in VASP by 0.02 eV (2% of the gap), and 11 lay on average 0.57 eV over the RPA's, HSE06's 0.36 over, DD-PBE0's 0.04 under and HISS's 0.06 over (19, 12, 1 and 2% of G₀W₀'s gap). The correction for images puts its whole charge at the H, which by a model of two point charges lowers its level by about 0.02 eV.", "lab_check": "We found no measured thermodynamic level or formation energy of this defect in an amorphous film, so those and their trends with composition are unchecked. r²SCAN and HSE06 make H a shallow donor in crystalline ZnO, In₂O₃ and β-Ga₂O₃, as H or muonium is observed to be, while DD-PBE0 and HISS put its (+1/−1) level 0.3 eV under β-Ga₂O₃'s conduction edge. In dense amorphous InGaZnO₄ each method makes the lowest H⁺ stabler than the lowest H⁻ up to the conduction edge, in all eight cells, and in HSE06 no neutral atom was stable at any of 58 sites, as measured carriers and muons imply. A hydroxyl beside two trapped electrons, which was searched after that check, is stabler than the cell's lowest H⁺ at the edge in one of them in DD-PBE0 and HISS, and in none in r²SCAN or HSE06. With no bar set, H⁻'s filled level there (at the 50 or so sites where it stood out from the valence band) was on average 27% shallower in HSE06 than a measured state that grows with H but may be OH's, and 3 to 6% deeper in HISS and DD-PBE0. Five of hydrogen's harmonic wavenumbers in crystalline ZnO and In₂O₃ were 5.3% from measured ones in r²SCAN (root mean square, with the stretches' anharmonicity taken out), which just misses our bar of 5%. HSE06's gap of amorphous InGaZnO₄ is 21% under measured ones, and DD-PBE0's and HISS's are 8 to 9% over.", "cell": {"atoms": "In24 Ga24 Zn24 O96", "side_Å": 12.93, "film's_density_g/cm³": 5.84}, "site": "cell 2, site 100, an O that was chosen at random, apart from its cell's others", "cell's_gap_eV": {"r²SCAN": 1.43, "HSE06": 2.58, "DD-PBE0": 3.53, "HISS": 3.49, "HSE06, relaxed": 2.64}, "calculated_static_permittivity_in_the_correction": 13.1, "charges": [{"charge": "+1", "starting_structures": "54, of which 10 went to another place or bonding", "hydrogen_is": "a hydroxyl", "hydrogen": [{"nearest_O_Å": 0.981, "next_O_Å": 1.9, "between_those_O_Å": 2.85, "nearest_O's_metals": "In at 2.14 Å (6 O), Zn at 2.21 Å (6 O)", "Bader_charge_e": 0.58}], "from_the_chosen_site_Å": 3.14, "film's_change": {"furthest_move": "Zn by 0.97 Å", "move_over_0.5_Å": "2 Zn, 2 O and 1 In", "bonds_broken": "2 In–O", "bonds_made": "1 In–O and 2 Zn–O"}, "atoms_within_3.5_Å_xyz": "H 0.00 0.00 0.00; O -0.03 0.90 -0.40; O -0.38 -1.61 0.92; Zn -1.11 0.14 -2.18; Zn -2.20 -0.85 0.89; In 1.55 2.09 0.41; O 0.17 -1.42 -2.23; O -2.32 -1.05 -1.05; In 0.57 -0.91 2.63; In -0.94 -2.81 -0.93; Ga 1.97 -1.73 -1.88; O 1.77 0.87 2.59; O -1.01 0.53 3.14; O 0.12 3.10 1.61", "H's_wavenumbers_cm⁻¹": [3408, 1094, 708], "formation_energy_eV": {"r²SCAN": -1.0, "HSE06": -0.77, "DD-PBE0": -0.37, "HISS": -0.37, "HSE06, relaxed": -0.72}, "of_which_the_images'_correction_in_r²SCAN_eV": 0.12, "to_add_for_a_free_energy_eV": {"for its H, against 0.05 bar of H₂": {"100 °C": 0.44}}}, {"charge": "0", "searched_without": "any start from the hydroxyl beside trapped electrons, which with one electron may be a form too, and the lowest", "starting_structures": "2, of which 2 gave electrons to the conduction band", "no_form": "r²SCAN found none here, and the hybrids weren't tried."}, {"charge": "−1", "searched_as": "H⁻ on metal", "starting_structures": "45, of which 6 went to another place or bonding and 8 gave electrons to the conduction band", "hydrogen_is": "H on metal", "hydrogen": [{"nearest_O_Å": 2.422, "its_metals": "In at 1.73 Å (4 O)", "Bader_charge_e": -0.38}], "from_the_chosen_site_Å": 2.01, "film's_change": {"furthest_move": "Zn by 0.86 Å", "move_over_0.5_Å": "1 Zn and 1 O", "bonds_broken": "1 In–O and 2 Zn–O", "bonds_made": "1 Zn–O"}, "atoms_within_3.5_Å_xyz": "H 0.00 0.00 0.00; In -1.63 -0.57 0.09; Ga 2.15 0.22 1.08; O 1.87 1.50 -0.33; O 1.13 -1.12 1.92; In 0.00 2.25 -1.24; O -1.16 2.28 0.46; O -1.49 -1.06 -2.00; O 0.67 0.97 -2.77; O 1.23 1.40 2.36; O 2.84 -1.01 -0.32; O -2.10 0.13 2.30; In -0.20 -0.11 3.13; In 2.47 0.10 -2.03; O 0.20 -3.28 -0.55; O -2.30 -2.35 1.00", "H's_wavenumbers_cm⁻¹": [1773, 628, 599], "highest_filled_Kohn–Sham_level_with_over_8%_on_H,_where_near_or_over_the_valence_edge_eV": {"r²SCAN": -1.13, "HSE06": -2.08, "DD-PBE0": -3.01, "HISS": -2.9, "HSE06, relaxed": -2.14}, "formation_energy_eV": {"r²SCAN": 1.23, "HSE06": 0.96, "DD-PBE0": 0.52, "HISS": 0.45, "HSE06, relaxed": 0.93}, "of_which_the_images'_correction_in_r²SCAN_eV": 0.13, "to_add_for_a_free_energy_eV": {"for its H, against 0.05 bar of H₂": {"100 °C": 0.3}}}, {"charge": "−1", "searched_as": "a hydroxyl beside two trapped electrons", "starting_structures": "99, of which 59 gave electrons to the conduction band, 14 went to another place or bonding and 3 trapped their charge elsewhere in the film", "hydrogen_is": "a hydroxyl", "hydrogen": [{"nearest_O_Å": 0.988, "next_O_Å": 1.82, "between_those_O_Å": 2.78, "nearest_O's_metals": "Ga at 1.98 Å (5 O), In at 2.14 Å (6 O)", "Bader_charge_e": 0.62}], "trapped_electrons": {"of_the_highest_filled_level": "In with 4 O has 22% (and gains 0.64 e), Zn with 3 O has 16% (and gains 0.36 e)", "closest_of_those_metals": "In–Zn at 2.69 Å, against 3.24 in the perfect film"}, "from_the_chosen_site_Å": 1.49, "film's_change": {"furthest_move": "O by 1.14 Å", "move_over_0.5_Å": "1 O", "bonds_broken": "1 Zn–O"}, "atoms_within_3.5_Å_xyz": "H 0.00 0.00 0.00; O -0.15 0.90 0.39; O -0.32 -1.67 -0.65; O 2.30 0.61 -0.50; Ga 1.55 1.85 0.79; In -2.24 1.23 0.10; Zn -1.32 -1.19 -2.20; O -1.97 0.69 -1.95; Zn 1.18 -0.98 2.49; O -2.80 -0.70 0.90; In -1.62 -2.46 0.87; In -0.60 0.97 3.02; In 1.39 -2.89 -0.68; In 1.94 1.73 -2.22; O 1.28 3.15 -0.55; O -0.28 -2.33 2.54; O 2.16 -2.42 1.28", "H's_wavenumbers_cm⁻¹": [3276, 1136, 836], "trapped_electrons'_Kohn–Sham_level_eV": {"r²SCAN": 0.01, "HSE06": -0.5, "DD-PBE0": -1.31, "HISS": -0.91, "HSE06, relaxed": -0.69}, "formation_energy_eV": {"r²SCAN": 0.64, "HSE06": 0.5, "DD-PBE0": 0.13, "HISS": 0.33, "HSE06, relaxed": 0.46}, "of_which_the_images'_correction_in_r²SCAN_eV": 0.08, "to_add_for_a_free_energy_eV": {"for its H, against 0.05 bar of H₂": {"100 °C": 0.44}}, "relaxed_at_+1,_in_r²SCAN_at_the_lower_cutoff": {"over_the_form_given_at_+1_eV": 0.48, "film's_furthest_atom_from_its_first_place_Å": 0.34}}], "level_(+1/−1)_from_the_conduction_edge_eV": {"r²SCAN": 0.82, "HSE06": 0.64, "DD-PBE0": 0.25, "HISS": 0.35, "HSE06, relaxed": 0.59}, "that_level_with_each_form_at_−1_eV": {"searched as H⁻ on metal": {"r²SCAN": 1.11, "HSE06": 0.86, "DD-PBE0": 0.44, "HISS": 0.41, "HSE06, relaxed": 0.83}, "searched as a hydroxyl beside two trapped electrons": {"r²SCAN": 0.82, "HSE06": 0.64, "DD-PBE0": 0.25, "HISS": 0.35, "HSE06, relaxed": 0.59}}, "stable_charge_at_the_conduction_edge,_before_any_hop": {"r²SCAN": "+1", "HSE06": "+1", "DD-PBE0": "+1", "HISS": "+1", "HSE06, relaxed": "+1"}, "those_methods_agree_on_it": true, "repeats": [{"method": "r²SCAN in VASP 6.6.1, with its usual PAW potentials (In_d, Ga_d, Zn, O and H), at 600 eV and at the same k-point and structures. Where a filled level lies within 0.5 eV of the conduction edge, the lower of a singlet and a triplet is taken. A charged cell's PBEsol start warns of BRMIX, as it begins from neutral atoms. The gases, the alignment, the gap and the edge are VASP's own, the last two from a run at Γ alone.", "cell's_gap_eV": 1.4, "formation_energy_by_charge,_with_the_first_form_at_−1_eV": {"+1": -1.03, "−1": 1.29}, "level_(+1/−1)_with_the_first_form_at_−1,_from_the_conduction_edge_eV": 1.16}], "notes": ["At charge +1, the film doesn't go back once the defect is undone, but in r²SCAN stays 0.09 eV over where it began.", "In the second form at −1, in r²SCAN, the highest filled level lies over the conduction edge or within 0.3 eV of it, so in a larger cell the band may take its electrons."], "note_on_the_runs": "A run of rough relaxations has up to four, with the time of all and the steps of the longest.", "run_times": ["rough r²SCAN relaxations of a search, in our DFT code, 54 runs (168 to 169 atoms): 65 to 1,897 s each on 4 vCPUs (AMD EPYC, Intel Xeon).", "relaxations with a learned potential, and not DFT, 2 runs (169 atoms): 7 to 8 s each on one shared H100.", "rough r²SCAN relaxations of a search, in our DFT code, 5 runs (168 to 169 atoms): 40 to 367 s each on 8 vCPUs (AMD EPYC).", "r²SCAN relaxation and single point, in our DFT code, 7 runs (168 to 169 atoms): 148 to 672 s each on 8 vCPUs (AMD EPYC, Intel Xeon).", "single points in HSE06, DD-PBE0, HISS, with the search for lower states, in our DFT code, 2 runs (169 atoms): 39 to 40 s each on one H200.", "HSE06 relaxation and single point, in our DFT code, 3 runs (168 to 169 atoms): 24 to 28 s each on one H200.", "r²SCAN force constants by finite differences, in our DFT code, 3 runs (169 atoms): 279 to 1,150 s each on 8 vCPUs (AMD EPYC, Intel Xeon).", "the molecule H₂ in each method, in our DFT code (2 atoms): 114 s on 8 vCPUs (AMD EPYC).", "single points in HSE06, DD-PBE0, HISS, with the search for lower states, in our DFT code, 2 runs (168 to 169 atoms): 44 to 45 s each on one H100.", "HSE06 relaxation and single point, in our DFT code (169 atoms): 31 s on one H100.", "single points in r²SCAN, HSE06, DD-PBE0, HISS, with the search for lower states, in our DFT code (168 atoms): 114 s on one H200.", "single points in HSE06, with the search for lower states, in our DFT code (168 atoms): 34 s on one H200."]}